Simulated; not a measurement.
{"formula": "Cs2U2TiS6", "space_group": "C2/m", "property": "electric field gradients and quadrupole couplings", "method": {"name": "r²SCAN+rVV10", "program": "dft", "known_error": "In our tests on 74 crystals, none a known magnet or with a U, 83 quadrupole couplings lay typically 10% from the measured ones, but small ones can be far off, and in four salts with nearly degenerate d orbitals Fe's Mössbauer splittings were mostly 1.6 to 3 times too large."}, "notes": ["The gradients are for atoms at rest. Vzz is the tensor's principal value of largest size. A coupling is the size of eQVzz/h, for the isotope's tabulated quadrupole moment Q (Stone, IAEA, INDC(NDS)-0833, 2021). A site's number counts its element's sites in the structure's order.", "Spin–orbit coupling is left out, which can move the gradients at and beside U. In our tests it moved some heavy elements' by next to nothing, and Bi's in Bi₂Se₃ by over half.", "The gradients are those of the magnetic state, whose order, uneven filling of the orbitals or slight distortion can give a site a gradient or an asymmetry that the structure's symmetry forbids. Where it makes a site's atoms differ, the largest is given. An NQR line leaves out the hyperfine field of that order, which would split it.", "The remaining notes are on the crystal's structure and ground state.", "A partly filled 5f shell has several states in r²SCAN, and a calculation can end in one that is up to 0.1 eV per atom above the lowest, with another gap and another ranking of the magnetic orders.", "The ground state's moments on uranium are the spins alone, without the orbital moments that spin–orbit coupling brings. The real moments on uranium, and their order, may be quite different, or they may vanish.", "r²SCAN puts the filled 5f levels of uranium too high and the empty ones too low, which can close a gap, and then makes its magnetic order unreliable.", "Without a U, r²SCAN+rVV10 can turn an insulating sulfide or selenide with moments into a metal, as r²SCAN did GaV₄S₈ in our tests, though most such metals had no gap in HSE06 either.", "r²SCAN+rVV10 can give a metal moments that are too large, or that the real one lacks, and can choose the wrong order."], "caution": "Some of these results are doubtful; see the notes after them.", "structure": {"cell": {"a": 6.827, "b": 11.584, "c": 8.492, "beta": 105.63}, "sites": [["Cs", "4g", 0, 0.1683, 0], ["U", "4h", 0, 0.3317, 0.5], ["Ti", "2c", 0, 0, 0.5], ["S", "4i", 0.2522, 0, 0.327], ["S", "8j", 0.2202, 0.1566, 0.6787]], "relaxed_in": "r²SCAN+rVV10", "starting_structure": "a calculated one from the Alexandria database"}, "values": {"sites": {"Cs": {"Vzz_1e21_V_per_m2": -14.5, "asymmetry": 0.04, "isotope": "133Cs", "quadrupole_coupling_size_MHz": 1.21, "highest_NQR_line_MHz": 0.258}, "U": {"Vzz_1e21_V_per_m2": null}, "Ti": {"Vzz_1e21_V_per_m2": 3.26, "asymmetry": 0.36, "Vzz_axis": "at 22° to its shortest bond (to S)", "isotope": "49Ti", "quadrupole_coupling_size_MHz": 19.5, "highest_NQR_line_MHz": 4.12}, "S1": {"Vzz_1e21_V_per_m2": 2.15, "asymmetry": 0.08, "isotope": "33S", "quadrupole_coupling_size_MHz": 3.61, "highest_NQR_line_MHz": 1.81}, "S2": {"Vzz_1e21_V_per_m2": 2.57, "asymmetry": 0.34, "isotope": "33S", "quadrupole_coupling_size_MHz": 4.32, "highest_NQR_line_MHz": 2.2}}}, "ground_state": {"method": "r²SCAN+rVV10", "program": "dft", "energy_above_hull_meV_per_atom": 51, "magnetic_order": "ferromagnetic", "kind_of_order_is_decided_in_this_method": false}, "notes_on_the_results": {"notes": ["In 10²¹ V/m², Vzz comes out as +12.7 (asymmetry 0.19) at U. That isn't given as a value, since the f shell may be partly filled, and this calculation can't be relied on for which of its orbitals are filled.", "At Cs, S1 and S2, a coarser mesh of k-points may change the gradient by up to a quarter, or by 0.04 × 10²¹ V/m² where it is small.", "The remaining notes are on the crystal's structure and ground state.", "The magnetic order is undecided, since the lowest states are too close to rank with confidence."]}, "run_times": {"this_property": ["r²SCAN+rVV10 single point with electric field gradients, 2 runs (11 atoms, spin-polarised): 3.7 min (288 k-points) and 7.3 min (700 k-points) on 16 vCPUs (Intel Xeon)."]}}